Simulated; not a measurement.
{"formula": "Ca3Pd4Si2", "space_group": "C2/m", "property": "optical response and colour of a metal", "method": {"name": "r²SCAN", "program": "dft", "known_error": "In our tests on 21 metals, its reflectance near 633 nm missed the measured one by 4 percentage points in the median, but by 19 to 28 in copper, TiN and AuAl₂, and in an earlier test by 38 in VN."}, "notes": ["The spectrum is that of independent particles, without local fields or spin–orbit coupling. The free electrons' damping isn't calculated, but taken as 0.1 eV. The transitions between bands are smeared by 0.1 eV, and their lifetimes, which would smooth peaks and dips, are left out.", "A reflectance is a flat surface's at normal incidence, and the colour is that of its mirror reflection in daylight. They and ε are means over polarisations. The film is free-standing and has that mean ε, and the sunlight is AM1.5G. The sphere is far smaller than the wavelength, and a value for a range is a mean over photon energy.", "The lowest plasmon is taken as the first energy at which ε₁ rises through zero with an ε₂ under 2, or under 5 if that zero is sharp. The strongest peak of energy loss can lie far higher. Over 8 eV ε₁ often grazes zero, so the plasmon can be many eV wide, and another zero could have counted. Its energy hasn't been tested against measurement."], "values": {"unscreened_plasma_energy_of_free_electrons_eV": 3.77, "least_unscreened_plasma_energy_over_polarisations_eV": 2.07, "polarisation_of_plasmon_and_onset": "in the direction in which the crystal conducts best", "lowest_plasmon_eV": 12.19, "interband_onset_eV": null, "reflectance_percent": {"450 nm": 48, "550 nm": 51, "633 nm": 57, "650 nm": 59}, "permittivity_at_633_nm": {"ε1": -2.8, "ε2": 11}, "interband_ε2": {"0.5 eV": 60, "0.75 eV": 34, "1 eV": 26, "1.25 eV": 19, "1.5 eV": 17, "2 eV": 11, "3 eV": 7.3, "5 eV": 5.3}, "plasmonic_quality_−ε1/ε2_at_633_nm": 0.24, "colour_CIELAB": {"L*": 78, "a*": 1, "b*": 5, "C*": 5}, "sunlight_absorbed_by_an_opaque_piece_percent": 42, "daylight_through_a_10_nm_film_percent": 37, "width_of_hyperbolic_range_eV": 0.0, "absorption_of_a_small_sphere_in_water_um2_per_um3": {"400 to 700 nm": 27, "700 to 1350 nm": 5.7}, "mean_interband_ε2_from_800_to_2500_nm": 28}, "structure": {"cell": {"a": 10.842, "b": 4.192, "c": 8.8, "beta": 111.92}, "sites": [["Ca", "2a", 0, 0, 0], ["Ca", "4i", 0.3768, 0, 0.3033], ["Pd", "4i", 0.153, 0, 0.433], ["Pd", "4i", 0.2829, 0, 0.9247], ["Si", "4i", 0.3431, 0, 0.6951]], "relaxed_in": "r²SCAN", "starting_structure": "a calculated one from the Alexandria database"}, "ground_state": {"method": "r²SCAN", "program": "dft", "energy_above_hull_meV_per_atom": 74, "magnetic_order": "none"}, "notes_on_the_results": {"notes": ["The free electrons' plasma energy is 3.77 eV (4.7 along b, 4.1 at 12° from c and 2.1 at 34° from a). The plasmon is given for light polarised in the direction in which the crystal conducts best. That polarisation's ε₁ first rises through zero at 7.01 eV, but with an ε₂ of 2.8 that is too damped to count as a plasmon. With such a loss a zero counts only if its width is under a fifth of its energy, and this one's width is 4.97 eV. The lowest zero that is sharp, or has little loss, is the plasmon at 12.19 eV.", "For light polarised in the direction in which the crystal conducts best, the ε₂ of the transitions between bands is already over 1 at 0.3 eV, the lowest energy that is looked at, so no onset is given. A clear window, in which it stays under 1 just above the plasmon, is looked for only where the plasmon lies under 5 eV.", "At 633 nm, by axis, ε is −9.4 + 10i along c, −6.7 + 8.5i along b and 7.8 + 16i perpendicular to the bc plane. Depending on the polarisation, the reflectance runs from 45 to 66%, a contrast of 22 points by the unrounded values.", "The absorption of a small sphere of it in water has no strong, clear peak between 0.5 and 5 eV, but rises to 73 μm² per μm³ by 5 eV. The sphere's plasmon needs ε₁ near −3.5 and a small ε₂.", "From 3.29 eV to 5.87 eV, ε₁ is negative for one polarisation and positive for another, and that is the widest of several such stretches. But to count as hyperbolic it has to be larger in size than ε₂ in both, and no such range is 0.05 eV wide. Within that stretch it comes nearest at 4.32 eV, where ε is −1.7 + 5.1i along b and 1.4 + 6.2i at 42° from c."]}, "run_times": {"this_property": ["r²SCAN single point with independent-particle optics (9 atoms, 384 k-points, 146 bands, k·p interpolation between the k-points): 75 s on 16 vCPUs (Intel Xeon)."]}}